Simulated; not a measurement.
{"formula": "SrYAgSe3", "space_group": "Cmcm", "property": "Seebeck coefficient against doping and temperature", "of": {"carriers": "holes"}, "method": {"name": "Boltzmann equation at a constant relaxation time, on r²SCAN's bands with spin–orbit coupling and without rVV10", "program": "The DFT code and BoltzTraP2 26.3.1", "known_error": "In our only tests with gaps over 1 eV in r²SCAN, on three oxides and TiCoSb, whose gaps reach 2.2 eV, it fell short of all 14 measured coefficients, typically by a third. Our checks add no k-points between the lines that a note describes, so a value can occasionally be off by several times what they show, above all where many bands cross near an edge, as in a supercell."}, "notes": ["Each mass is that of one parabolic band with as many holes and the same conductivity or Seebeck coefficient.", "The values without an axis are for grains of all orientations side by side.", "While one sign of carrier conducts, the coefficient depends on how the relaxation time changes with energy, and not on its length. The second set of values has scattering in proportion to the density of states, which in doped crystals missed measurements by more, nearly always falling short, and sometimes had the wrong sign.", "Doping only moves the Fermi level in the static crystal's bands, which is crude at 10²¹ per cm³. Phonon drag and polarons are left out, and whether the crystal can be so doped or so heated isn't calculated.", "The remaining notes are on the crystal's structure and ground state.", "r²SCAN+rVV10 puts Cu's and Ag's filled d levels too high, so such a compound's gap is typically 0.6 to 1.1 eV too narrow, and can close."], "caution": "The crystal's structure or ground state is in some doubt; see the notes after the results.", "structure": {"cell": {"a": 4.163, "b": 13.716, "c": 10.627}, "sites": [["Ag", "4c", 0, 0.4723, 0.25], ["Sr", "4c", 0, 0.7547, 0.25], ["Y", "4a", 0, 0, 0], ["Se", "4c", 0, 0.0892, 0.25], ["Se", "8f", 0, 0.3584, 0.0548]], "relaxed_in": "r²SCAN+rVV10", "starting_structure": "a calculated one, made by putting other elements into a structure from the Materials Project or the Crystallography Open Database and relaxing it with the learned potential PET-OMat"}, "values": {"net_doping_per_cm3": [1e+18, 1e+19, 1e+20, 1e+21], "seebeck_coefficient_microvolt_per_K": {"300 K": [448, 260, 124, 39], "600 K": [584, 388, 210, 78], "900 K": [656, 459, 269, 113]}, "seebeck_coefficient_with_scattering_by_density_of_states_microvolt_per_K": {"300 K": [365, 177, 54, 11], "600 K": [483, 288, 121, 26], "900 K": [557, 360, 176, 46]}, "seebeck_coefficient_by_axis_microvolt_per_K": {"a": {"300 K": [436, 248, 117, 46], "600 K": [576, 381, 209, 88], "900 K": [658, 461, 273, 122]}, "b": {"300 K": [473, 284, 134, 36], "600 K": [594, 398, 213, 80], "900 K": [661, 464, 272, 119]}, "c": {"300 K": [452, 264, 127, 34], "600 K": [586, 390, 211, 67], "900 K": [652, 454, 264, 99]}}, "conductivity_over_relaxation_time_1e18_per_ohm_m_s": {"300 K": [0.039, 0.37, 3.1, 24], "600 K": [0.031, 0.31, 2.9, 22], "900 K": [0.027, 0.27, 2.6, 21]}, "conductivity_over_relaxation_time_by_axis_1e18_per_ohm_m_s": {"a": {"300 K": [0.053, 0.5, 3.8, 29], "600 K": [0.039, 0.38, 3.5, 28], "900 K": [0.033, 0.33, 3.1, 26]}, "b": {"300 K": [0.02, 0.2, 1.9, 14], "600 K": [0.018, 0.18, 1.8, 13], "900 K": [0.016, 0.16, 1.6, 13]}, "c": {"300 K": [0.044, 0.43, 3.7, 28], "600 K": [0.036, 0.36, 3.4, 26], "900 K": [0.031, 0.31, 3.0, 23]}}, "undoped_seebeck_coefficient_microvolt_per_K": {"900 K": -133}, "undoped_seebeck_coefficient_with_scattering_by_density_of_states_microvolt_per_K": {"900 K": -243}, "undoped_seebeck_coefficient_by_axis_microvolt_per_K": {"a": {"900 K": -373}, "b": {"900 K": -167}, "c": {"900 K": 396}}, "undoped_conductivity_over_relaxation_time_1e18_per_ohm_m_s": {"900 K": 0.00017}, "undoped_conductivity_over_relaxation_time_by_axis_1e18_per_ohm_m_s": {"a": {"900 K": 0.00028}, "b": {"900 K": 0.00011}, "c": {"900 K": 0.00013}}, "undoped_carriers_of_each_sign_per_cm3": {"900 K": 2800000000000000.0}, "fermi_level_below_the_valence_band_top_eV": {"300 K": [-0.07, 0.0, 0.09, 0.29], "600 K": [-0.21, -0.09, 0.05, 0.28], "900 K": [-0.38, -0.2, -0.01, 0.25]}, "conductivity_mass_in_electron_masses": {"300 K": [0.72, 0.75, 0.9, 1.2], "600 K": [0.9, 0.91, 0.98, 1.3], "900 K": [1.1, 1.1, 1.1, 1.4]}, "seebeck_mass_in_electron_masses": {"300 K": [0.7, 0.74, 1.0, 1.3], "600 K": [1.0, 1.0, 1.1, 1.4], "900 K": [1.2, 1.2, 1.2, 1.4]}, "highest_power_factor_over_relaxation_time_1e10_W_per_m_K2_s": {"300 K": 5.5, "600 K": 16, "900 K": 27}, "doping_at_that_power_factor_per_cm3": {"300 K": 3e+20, "600 K": 4e+20, "900 K": 6e+20}, "seebeck_coefficient_at_that_power_factor_microvolt_per_K": {"300 K": 86, "600 K": 127, "900 K": 142}, "with_a_coefficient_of_at_least_100_microvolt_per_K": {"highest_power_factor_over_relaxation_time_1e10_W_per_m_K2_s": {"300 K": 5.4}, "doping_at_that_power_factor_per_cm3": {"300 K": 2e+20}, "seebeck_coefficient_at_that_power_factor_microvolt_per_K": {"300 K": 100}}, "gap_of_these_bands_eV": 1.66}, "ground_state": {"method": "r²SCAN+rVV10", "program": "dft", "energy_above_hull_meV_per_atom": 9, "magnetic_order": "none"}, "notes_on_the_results": {"notes": ["The bands have a gap of 1.66 eV, against a gap of 1.75 eV without spin–orbit coupling.", "Within 0.3 eV of their top, the valence bands have maxima at Γ (one valley) and at Γ (one valley, 0.09 eV lower).", "The sums count the calculated bands' states within 1.2 eV of the band edges, with BoltzTraP2's limit on the Fermi function's argument (fd._FD_XMAX) set to 60. For the second set, our script finds the mean squared velocity at each energy in bins of 0.005 meV, on up to eight randomly shifted k-meshes.", "BoltzTraP2 interpolated the bands from 354 k-points that symmetry leaves distinct, and misses further points near the edges by about 1 meV. The crystal's lattice planes lie up to 10.6 Å apart, so each k-point near a band edge was put on a line of 12 across the zone, at right angles to those planes. As a check, the sums were repeated with lines of half as many, and with a Fourier series that is smoother from one line to the next, each time with other random shifts. That changes the given tables of Seebeck coefficients and conductivities by 1% or less, with a coefficient's size taken as at least 86 μV/K and at most 500.", "The undoped values hang on the gap, and the coefficient above all on the assumption that electrons and holes have the same relaxation time. At 900 K they hold only for a perfect crystal, since a real one's defects can outnumber so few carriers. At 300 and 600 K so few carriers cross the gap that they aren't given.", "The highest power factor is sought among the dopings of 10¹⁷ to 10²¹ per cm³ that give the coefficient the carriers' own sign, and leave the Fermi level within 0.5 eV of the gap. At 300 K its coefficient is under 100 μV/K in size, so the carriers' own conduction of heat would leave a poor thermoelectric.", "The remaining notes are on the crystal's structure and ground state.", "The crystal lies 9 meV per atom above another structure of this formula, one from Alexandria in space group P2_1/m."]}, "run_times": {"this_property": ["r²SCAN single point, 2 runs (12 atoms): 11 s (48 k-points) and 19 s (144 k-points) on 4 vCPUs (AMD EPYC).", "r²SCAN single point with band energies, 2 runs (12 atoms, 48 k-points): 12 s (bands at 8 k-points) and 22 s (bands at 52 k-points) on 4 vCPUs (AMD EPYC).", "r²SCAN+SOC single point with band energies, 3 runs (12 atoms, 48 k-points): from 24 s (bands at 34 k-points) to 49 s (bands at 85 k-points) on 16 vCPUs (AMD EPYC), summing to 1.7 min.", "r²SCAN+SOC single point with band energies (12 atoms, 48 k-points, bands at 205 k-points): 4.8 min on 16 vCPUs (Intel Xeon).", "BoltzTraP2, band interpolation and Boltzmann transport, 3 runs (12 atoms, 9 bands): from 10 s to 11 s (both of those: 354 irreducible k-points) on 4 vCPUs (AMD EPYC), summing to 31 s.", "BoltzTraP2, band interpolation and search for valleys (12 atoms, 9 bands, 155 irreducible k-points): 2 s on 4 vCPUs (AMD EPYC).", "Together these used 1.9 vCPU-hours."]}}